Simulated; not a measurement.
{"material": "amorphous In₆₈Ga₃₂ oxide", "family": "amorphous oxide semiconductors", "design": {"base": "In", "second": "Ga", "second_percent": 32, "third": null, "third_percent": 0, "fourth": null, "fourth_percent": 0}, "nominal_atomic_percent": {"Ga": 12.8, "In": 27.2, "O": 60.0}, "method": "The learned potential PET-MAD-S 1.6 cooled 6 melts of about 100 atoms (starting temperature 3200 to 3800 K) at 72 to 250 K/ps, with its pressure corrected to DFT's, to 45% of their starting temperature, and then to 300 K in a few ps. r²SCAN+rVV10 then relaxed each glass's atoms and volume at 0 K. Springs kept the hot anions from pairing. So fast a quench leaves more disorder than a real glass has, and the composition may really crystallise or unmix. VASP then calculated the cells in r²SCAN+rVV10 at one k-point, without spin. A cell counts as relaxed if no force is over 0.15 eV/Å. A learned potential proposes how the ions follow a strain or a field, and directions in which it slides are pinned. That can leave one cell's modulus a fifth too high. The moduli are Voigt's averages, an upper bound. Neighbours are counted within 1.32 times the cation's usual distance to its three nearest anions, and their means are over the cations. The mean bond length averages each kind of bond's median. The formation energy is from the elements' crystals and molecules, whose runs had their own cutoff and k-meshes, with no correction. The electrons' responses are plain r²SCAN's. The spectrum is of independent electrons on a finer mesh, with the empty bands raised by HSE06's shift. Tauc's line is fitted where α is 30,000 to 200,000 per cm, and no gap is given where it ends well below the cells' lowest transitions. The index is at 633 nm, from ε∞ in a finite field, with that spectrum's dispersion.", "check_against_measurements": {"summary": "Against measurements on dense films and bulk glasses of oxides and oxynitrides, this method's mean error, and its root-mean-square error in a change, were: density 1% low and 5% (45 cases); Young's modulus 18% low and 21% (29 cases); index 1% high and 3% (34 cases); dielectric constant κ 3% low and 37% (76 cases); Tauc gap 13% low and 23% (31 cases, and 1 with no value). Over amorphous materials of all sorts, they were 1% high and 2% for 50 bond lengths, and 1% high and 13% for 53 coordination numbers. No formation energy or thermal conductivity was compared.", "properties": {"density": {"bar": "met", "least_change_taken_as_resolved": "12%"}, "Young's modulus": {"bar": "missed, with an error in a change of 21% (23% among films), against a bar of 11% and 64% for predicting no change", "least_change_taken_as_resolved": "26%"}, "refractive index": {"bar": "missed, with an error in a change of 4.1% among films, against a bar of 3.5% and 19% for predicting no change", "least_change_taken_as_resolved": "7%"}, "dielectric constant κ": {"bar": "missed, with an error in a change of 37% (45% among films), against a bar of 15% and 90% for predicting no change", "least_change_taken_as_resolved": "57%"}, "mean bond length": {"bar": "missed, with an error in a change of 2.7% among films, against a bar of 2% and 22% for predicting no change", "least_change_taken_as_resolved": "4%"}, "mean coordination number": {"bar": "missed, with an error in a change of 13% (15% among films), against a bar of 10% and 69% for predicting no change", "least_change_taken_as_resolved": "17%"}}}, "density_g_per_cm3": {"mean": 6.372, "standard_error": 0.04, "cells": 6}, "youngs_modulus_gpa": {"mean": 104.022, "standard_error": 2.225, "cells": 6}, "static_dielectric_constant": {"mean": 15.8, "standard_error": 1.037, "cells": 4}, "mean_coordination": {"mean": 5.208, "standard_error": 0.026, "cells": 6}, "mean_bond_length_angstrom": {"mean": 2.081, "standard_error": 0.003, "cells": 6}, "formation_energy_ev_per_atom": {"mean": -1.838, "standard_error": 0.004, "cells": 6}, "reuss_lower_bound_on_youngs_modulus_gpa": 96.376, "neighbours": {"Ga": {"O": {"number": 4.455, "median_distance_angstrom": 1.88}}, "In": {"O": {"number": 5.564, "median_distance_angstrom": 2.157}}, "O": {"Ga": {"number": 0.953, "median_distance_angstrom": 1.88}, "In": {"number": 2.519, "median_distance_angstrom": 2.157}}}, "run_times": ["melt and quench on the learned potential PET-MAD-S 1.6, 6 runs (100 atoms): 5,705 to 9,880 s each on 4 vCPUs (AMD EPYC, Intel Xeon).", "r²SCAN+rVV10 relaxation in VASP, 6 runs (100 atoms): 1,916 to 5,746 s each on 16 vCPUs (AMD EPYC, Intel Xeon).", "r²SCAN response to a field in VASP, 4 runs (100 atoms): 1,601 to 3,442 s each on 16 vCPUs (AMD EPYC, Intel Xeon).", "r²SCAN+rVV10 force constants in VASP, 4 runs (100 atoms): 1,294 to 2,213 s each on 16 vCPUs (AMD EPYC, Intel Xeon).", "r²SCAN+rVV10 elastic constants in VASP, 6 runs (100 atoms): 2,429 to 3,262 s each on 16 vCPUs (AMD EPYC, Intel Xeon).", "HSE06 levels in VASP, 4 runs (100 atoms): 284 to 384 s each on 16 vCPUs (AMD EPYC, Intel Xeon).", "r²SCAN optical spectrum in VASP, 4 runs (100 atoms): 1,127 to 3,348 s each on 16 vCPUs (AMD EPYC, Intel Xeon)."]}